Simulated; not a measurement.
{"material": "amorphous SiO₂/largely crystalline HfO₂ with an oxide layer of 50% Ge and 50% Sr", "family": "dipole layers between amorphous silica and largely crystalline hafnia", "design": {"dopant": "Ge", "codopant": "Sr", "share": 50}, "added_cations_1e14_per_cm2": {"Ge": 3.63, "Sr": 3.63}, "method": "Learned potentials made this structure. NEP89 quenched the two films, and PET-MAD relaxed them, and then, with every mass set to 25 u, melted the middle of the stack at 5000 K, held it at 3200 K for 4.5 ps, cooled it to 1400 K in 9 ps and then to 100 K, and relaxed it. r²SCAN at 500 eV (PAW, Γ point, dipole correction) then relaxed it for up to 12 steps, towards 0.12 eV/Å. Atoms tagged 0 stayed where the potentials put them, and those tagged 2 moved as one body. The undoped stacks' and crystalline oxides' values were calculated beforehand in the DFT code, with the same PAW files. A threshold shift is the vacuum step of a blank, which is the same stack with a layer of HfO₂, less this stack's.", "check_against_measurements": "This method missed its check: for six elements, differences between mean shifts were 0.32 V off, where 0.25 was allowed and predicting no change gives 0.44. That supports a large change's direction, and not its size. The other quantities are unchecked. No measured shift was compared for Ge. Measured with Sr alone, in other stacks: the most negative of five caps of unknown dose (Kirsch et al., Applied Physics Letters, 2008), whose shifts were 0.25 to 0.6 V in size (Sivasubramani et al., VLSI Symposium 2007).", "limits": "There is no silicon channel, gate metal or fixed charge, and the layer was put at the interface by hand. The potentials have no explicit long-range electrostatics. PET-MAD's energies favour large dipoles more than r²SCAN's do, so it probably exaggerates differences between layers. The slab's free faces can set its gap. The melt's height is fixed by an assumed volume for each oxide, which the added thickness mostly repeats.", "note": "This is one small glass. Its step scatters from glass to glass by 0.6 to 1.2 V, depending on the layer, so only the mean of many is a prediction. A state's shares are as the DFT code divides it among the atoms, and another division would give other shares.", "zero_of_the_shifts": "The blank only adds HfO₂ to HfO₂, which should shift nothing, yet its vacuum step lies 0.26 ± 0.05 V from that of the stack with no layer, for an unknown cause. So the zero of these shifts is unsure by about that much, and those from the blank were mostly more negative than the measured ones.", "threshold_shift_of_all_cells_V": {"mean": -0.64, "standard_error": 0.074, "cells": 128, "mean_from_the_stack_with_no_layer": -0.375}, "r2SCAN": {"vacuum_step_hafnia_less_silica_eV": -1.505, "slab_gap_eV": 3.644, "highest_filled_state_shares": {"O": 0.94, "Si": 0.05, "Hf": 0.0, "Ge": 0.0, "Sr": 0.01}, "lowest_empty_state_shares": {"O": 0.54, "Si": 0.0, "Hf": 0.18, "Ge": 0.25, "Sr": 0.02}, "threshold_shift_V": 0.498, "largest_force_left_eV_per_angstrom": 0.03, "dopants": {"Ge": {"effective_coordination_number": 3.89, "oxygen_bond_angstrom": 1.757, "share_of_its_oxygens_on_Si": 0.06, "share_of_its_oxygens_on_Hf": 0.75}, "Sr": {"effective_coordination_number": 4.94, "oxygen_bond_angstrom": 2.493, "share_of_its_oxygens_on_Si": 0.31, "share_of_its_oxygens_on_Hf": 0.5}}, "Si_O_Si_bridges": 46, "oxygens_on_one_Si": 4, "O_O_bonds": 0}, "structure_from_the_learned_potentials": {"cell_angstrom": [10.5, 10.5, 29.0], "elements": "O Si O Si O O O O O O Si O Si O O O O Si O Si O O O Si O O Si O O O O Si Si Si O O Si O Si O O O O O O O Si Si Si O Si O Si Si O Si O O O O Si O Si Si O O O O O O Si O O Hf O O Hf Hf Hf Hf O Hf O O Hf O Hf Hf Hf Hf O Hf O O O Hf O O Hf Hf O O O O O O O O O O O Hf Hf O O O O O Hf O Hf Hf O Hf Hf O O O Hf O O O O O O O Hf O O O O O O O O O O Ge Sr Ge O Sr O O O O O Ge O O O Ge Sr Sr", "tags": "01110011101001001010010001100110000011100011000111010000011110111111101121121222211212222111122112211222212212121121222121121112222112111112121111111111111111111111", "positions_angstrom": [[3.092, 1.121, 7.518], [0.253, 8.57, 11.466], [5.509, 5.898, 9.349], [5.906, 9.046, 10.896], [2.183, 6.984, 5.726], [3.866, 6.94, 7.767], [1.625, 2.206, 9.491], [10.313, 7.73, 10.173], [10.372, 7.73, 12.8], [9.058, 6.115, 8.436], [2.782, 9.958, 10.757], [5.565, 9.463, 7.359], [1.804, 0.98, 8.483], [0.572, 5.257, 10.071], [3.583, 2.873, 5.703], [0.832, 9.074, 6.365], [8.625, 1.341, 10.184], [8.568, 6.41, 6.925], [2.025, 10.118, 9.34], [7.041, 9.083, 7.921], [3.903, 4.361, 8.0], [9.605, 5.143, 12.664], [1.005, 6.893, 8.038], [4.42, 4.039, 6.486], [9.868, 6.897, 6.036], [5.528, 7.531, 11.395], [5.999, 3.396, 11.777], [9.535, 0.22, 5.357], [8.294, 2.97, 7.986], [0.219, 1.911, 11.726], [4.341, 9.631, 10.65], [8.001, 0.454, 5.889], [0.483, 0.132, 6.091], [3.167, 1.306, 5.912], [6.786, 10.088, 5.152], [8.024, 4.979, 6.302], [1.872, 5.119, 11.037], [7.603, 5.983, 11.099], [8.431, 4.716, 11.668], [7.524, 7.674, 7.167], [7.779, 2.079, 5.711], [0.487, 0.898, 7.538], [6.815, 8.95, 9.516], [0.058, 6.47, 18.098], [7.997, 10.326, 7.419], [5.934, 3.531, 6.693], [3.774, 6.914, 6.122], [8.05, 2.759, 9.619], [1.678, 2.156, 11.11], [1.886, 8.857, 11.587], [7.532, 3.424, 6.635], [5.294, 4.872, 11.682], [3.947, 5.738, 8.874], [5.308, 9.598, 5.762], [4.627, 8.132, 5.411], [0.841, 7.464, 6.514], [4.285, 0.281, 5.345], [6.531, 2.957, 10.242], [6.573, 9.864, 12.046], [9.96, 9.94, 11.395], [9.415, 0.94, 11.552], [4.343, 5.45, 5.658], [10.455, 6.467, 9.185], [5.985, 6.093, 10.879], [8.943, 3.87, 10.402], [1.644, 5.938, 12.423], [2.214, 3.616, 11.507], [3.025, 5.826, 10.166], [3.118, 9.076, 17.748], [1.712, 0.873, 5.28], [0.215, 6.172, 13.203], [7.442, 3.788, 12.588], [3.693, 3.149, 21.842], [3.915, 10.084, 19.615], [5.907, 10.362, 18.319], [8.894, 8.395, 23.796], [1.323, 8.148, 18.367], [10.191, 3.144, 23.424], [2.279, 8.396, 22.324], [4.943, 3.144, 23.426], [6.414, 10.144, 22.034], [6.722, 8.446, 18.387], [9.168, 1.339, 15.628], [8.943, 6.644, 21.839], [10.075, 10.269, 16.525], [8.894, 1.397, 23.796], [10.19, 6.644, 23.424], [10.192, 10.143, 23.425], [7.528, 1.394, 22.321], [1.323, 4.897, 18.661], [2.595, 8.43, 20.151], [3.983, 3.157, 19.757], [7.794, 4.872, 20.181], [8.943, 10.143, 21.839], [3.645, 8.397, 23.8], [6.676, 4.858, 18.414], [1.382, 0.881, 16.486], [3.644, 4.901, 23.8], [2.278, 4.898, 22.325], [3.988, 6.675, 19.697], [10.417, 8.261, 19.937], [0.835, 4.895, 23.847], [3.644, 1.398, 23.799], [8.894, 4.896, 23.797], [1.166, 6.646, 22.035], [3.477, 0.961, 17.966], [8.944, 3.145, 21.838], [6.087, 8.394, 23.844], [10.267, 1.471, 19.866], [6.416, 3.144, 22.036], [2.598, 6.492, 18.239], [4.942, 10.144, 23.425], [9.441, 10.054, 19.776], [5.344, 6.675, 18.02], [6.086, 1.394, 23.847], [6.625, 5.201, 16.276], [1.165, 3.145, 22.037], [1.165, 10.146, 22.036], [7.529, 4.894, 22.321], [7.779, 1.401, 19.981], [2.278, 1.396, 22.325], [9.229, 6.598, 19.775], [7.866, 8.478, 20.151], [7.528, 8.395, 22.321], [1.408, 1.673, 18.496], [2.583, 4.911, 20.262], [5.076, 4.909, 19.794], [3.693, 10.146, 21.841], [4.942, 6.644, 23.425], [6.414, 6.644, 22.034], [3.694, 6.647, 21.84], [8.618, 9.681, 17.919], [8.607, 1.102, 12.927], [0.836, 8.395, 23.848], [8.092, 3.505, 17.975], [2.505, 1.403, 20.201], [9.2, 3.202, 19.616], [7.893, 6.644, 18.286], [0.196, 3.256, 18.125], [0.836, 1.394, 23.848], [10.356, 4.876, 20.078], [6.086, 4.893, 23.846], [5.65, 2.906, 18.368], [4.294, 6.609, 15.159], [0.382, 6.108, 14.764], [6.625, 0.835, 14.892], [6.667, 8.07, 16.323], [6.292, 1.402, 19.04], [9.088, 7.078, 16.052], [2.94, 10.448, 16.605], [0.695, 8.559, 16.438], [7.445, 3.126, 15.205], [5.149, 2.453, 12.653], [9.043, 9.359, 14.954], [0.616, 10.172, 18.499], [2.68, 3.38, 18.252], [2.656, 0.908, 11.549], [5.601, 6.669, 16.189], [5.008, 1.328, 20.249], [3.364, 9.956, 15.048], [5.136, 8.42, 19.778], [8.194, 0.316, 14.451], [4.873, 0.335, 13.353], [2.365, 7.712, 14.655]]}, "structure_after_r2SCAN": {"cell_angstrom": [10.5, 10.5, 29.0], "elements": "O Si O Si O O O O O O Si O Si O O O O Si O Si O O O Si O O Si O O O O Si Si Si O O Si O Si O O O O O O O Si Si Si O Si O Si Si O Si O O O O Si O Si Si O O O O O O Si O O Hf O O Hf Hf Hf Hf O Hf O O Hf O Hf Hf Hf Hf O Hf O O O Hf O O Hf Hf O O O O O O O O O O O Hf Hf O O O O O Hf O Hf Hf O Hf Hf O O O Hf O O O O O O O Hf O O O O O O O O O O Ge Sr Ge O Sr O O O O O Ge O O O Ge Sr Sr", "tags": "01110011101001001010010001100110000011100011000111010000011110111111101121121222211212222111122112211222212212121121222121121112222112111112121111111111111111111111", "positions_angstrom": [[3.092, 1.121, 7.518], [0.26, 8.605, 11.454], [5.518, 5.899, 9.325], [5.93, 9.048, 10.898], [2.183, 6.984, 5.726], [3.866, 6.94, 7.767], [1.634, 2.212, 9.484], [10.321, 7.745, 10.174], [10.388, 7.787, 12.806], [9.058, 6.115, 8.436], [2.801, 9.979, 10.755], [5.565, 9.463, 7.359], [1.804, 0.98, 8.483], [0.574, 5.267, 10.072], [3.583, 2.873, 5.703], [0.832, 9.074, 6.365], [8.704, 1.361, 10.095], [8.568, 6.41, 6.925], [2.04, 10.12, 9.339], [7.041, 9.083, 7.921], [3.903, 4.361, 8.0], [9.588, 5.22, 12.689], [1.005, 6.893, 8.038], [4.42, 4.039, 6.486], [9.868, 6.897, 6.036], [5.522, 7.54, 11.37], [6.003, 3.426, 11.755], [9.535, 0.22, 5.357], [8.294, 2.97, 7.986], [0.249, 1.939, 11.727], [4.363, 9.658, 10.678], [8.001, 0.454, 5.889], [0.483, 0.132, 6.091], [3.167, 1.306, 5.912], [6.786, 10.088, 5.152], [8.024, 4.979, 6.302], [1.875, 5.144, 11.038], [7.608, 6.012, 11.084], [8.43, 4.753, 11.687], [7.524, 7.674, 7.167], [7.779, 2.079, 5.711], [0.487, 0.898, 7.538], [6.823, 8.955, 9.513], [-0.004, 6.916, 17.982], [7.997, 10.326, 7.419], [5.934, 3.531, 6.693], [3.774, 6.914, 6.122], [8.083, 2.786, 9.615], [1.703, 2.183, 11.103], [1.896, 8.887, 11.594], [7.532, 3.424, 6.635], [5.293, 4.896, 11.654], [3.947, 5.738, 8.874], [5.308, 9.598, 5.762], [4.627, 8.132, 5.411], [0.841, 7.464, 6.514], [4.285, 0.281, 5.345], [6.571, 2.971, 10.24], [6.618, 9.841, 12.049], [9.98, 9.982, 11.392], [9.443, 0.99, 11.492], [4.343, 5.45, 5.658], [10.454, 6.475, 9.185], [5.991, 6.109, 10.852], [8.959, 3.885, 10.438], [1.63, 5.961, 12.418], [2.235, 3.644, 11.499], [3.031, 5.848, 10.168], [3.058, 9.526, 17.648], [1.712, 0.873, 5.28], [0.226, 6.222, 13.223], [7.414, 3.852, 12.601], [3.646, 3.598, 21.702], [3.868, 10.531, 19.476], [5.863, 10.816, 18.177], [8.846, 8.844, 23.657], [1.269, 8.583, 18.257], [10.143, 3.593, 23.285], [2.232, 8.846, 22.184], [4.895, 3.594, 23.286], [6.366, 10.594, 21.895], [6.682, 8.9, 18.234], [9.084, 1.68, 15.485], [8.895, 7.093, 21.699], [10.029, 10.655, 16.398], [8.846, 1.846, 23.657], [10.143, 7.093, 23.285], [10.144, 10.593, 23.286], [7.48, 1.844, 22.181], [1.264, 5.339, 18.526], [2.552, 8.872, 20.019], [3.923, 3.603, 19.614], [7.745, 5.319, 20.041], [8.895, 10.593, 21.7], [3.597, 8.847, 23.66], [6.619, 5.318, 18.285], [1.314, 1.304, 16.354], [3.596, 5.35, 23.661], [2.23, 5.347, 22.185], [3.94, 7.13, 19.548], [10.372, 8.702, 19.83], [0.787, 5.344, 23.707], [3.596, 1.847, 23.659], [8.846, 5.345, 23.658], [1.118, 7.096, 21.896], [3.427, 1.409, 17.817], [8.896, 3.594, 21.698], [6.04, 8.843, 23.705], [10.212, 1.913, 19.72], [6.368, 3.593, 21.896], [2.545, 6.934, 18.105], [4.894, 10.593, 23.286], [9.392, 10.488, 19.646], [5.282, 7.124, 17.867], [6.039, 1.844, 23.708], [6.576, 5.628, 16.149], [1.117, 3.594, 21.898], [1.118, 10.596, 21.897], [7.481, 5.344, 22.181], [7.714, 1.859, 19.85], [2.23, 1.845, 22.185], [9.177, 7.044, 19.64], [7.817, 8.917, 20.015], [7.48, 8.844, 22.182], [1.349, 2.113, 18.346], [2.532, 5.353, 20.119], [5.022, 5.355, 19.646], [3.646, 10.595, 21.701], [4.894, 7.093, 23.285], [6.366, 7.093, 21.894], [3.646, 7.097, 21.701], [8.561, 10.109, 17.799], [8.527, 1.234, 12.774], [0.788, 8.844, 23.709], [8.018, 3.932, 17.843], [2.451, 1.849, 20.051], [9.149, 3.645, 19.477], [7.84, 7.085, 18.154], [0.134, 3.701, 17.99], [0.788, 1.843, 23.709], [10.309, 5.317, 19.95], [6.039, 5.343, 23.707], [5.585, 3.349, 18.209], [4.282, 7.11, 14.979], [0.392, 6.248, 14.788], [6.563, 1.061, 14.82], [6.653, 8.498, 16.187], [6.234, 1.856, 18.9], [9.048, 7.41, 15.897], [2.876, 10.874, 16.475], [0.652, 8.946, 16.319], [7.259, 3.38, 15.275], [5.11, 2.482, 12.58], [9.047, 9.676, 14.848], [0.555, 10.601, 18.367], [2.62, 3.821, 18.12], [2.673, 0.929, 11.537], [5.571, 7.11, 16.035], [4.96, 1.783, 20.116], [3.236, 10.3, 14.932], [5.092, 8.87, 19.631], [8.133, 0.594, 14.346], [4.886, 0.366, 13.284], [2.247, 8.053, 14.547]]}, "run_times": ["melt and quench of 2 cells with the learned potential PET-MAD, 64 runs (164 atoms): 3,518 to 6,139 s each on 4 vCPUs (AMD EPYC).", "r²SCAN relaxation, 128 runs (164 atoms): 112 to 991 s each on 16 vCPUs (AMD EPYC, Intel Xeon).", "HSE06 single point, 4 runs (164 atoms): 433 to 729 s each on 16 vCPUs (AMD EPYC, Intel Xeon)."]}